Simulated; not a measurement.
{"formula": "Fe2RuPt8", "space_group": "C2/m", "property": "Mössbauer parameters", "of": {"nucleus": "99Ru"}, "method": {"name": "r²SCAN", "program": "dft", "known_error": "In our tests its isomer shifts missed 11 measured ones by 0.06 mm/s on average, of a range of 1.9."}, "notes": ["The parameters are for atoms at rest. Velocities are for the γ ray of 89.4 keV. The coupling is eQVzz, for the excited level's tabulated quadrupole moment Q of +231 mb (Stone, IAEA, INDC(NDS)-0833, 2021).", "The hyperfine field rests on the calculated magnetic order, leaves out its orbital and dipolar parts, which can be as large, and isn't given as a value. In our tests on two oxides, with parallel spins, it was 0.9 and 2.9 times the measured one.", "The isomer shift is against Ru metal, from the density at the nucleus by a straight line that is fitted to the measured shifts of 11 sites. Four of those are complex ions, which we calculated in salts of our own choice. We haven't compared this nucleus's calculated couplings with measured ones.", "Spin–orbit coupling is left out, which can move the gradients at and beside Pt. In our tests it moved some heavy elements' by next to nothing, and Bi's in Bi₂Se₃ by over half.", "The gradients are those of the magnetic state, whose order, uneven filling of the orbitals or slight distortion can give a site a gradient or an asymmetry that the structure's symmetry forbids.", "The remaining notes are on the crystal's structure and ground state.", "r²SCAN puts the magnetic metals Cr, Fe and Co too low in energy beside many of their compounds, so one that has been made can seem unstable, most of all where that element is among its competing phases.", "The magnetic orders were compared without spin–orbit coupling, which is strong on Ru, and can change which is lowest.", "r²SCAN can give a metal moments that are too large, or that the real one lacks, and can choose the wrong order."], "structure": {"cell": {"a": 13.998, "b": 3.918, "c": 6.177, "beta": 105.88}, "sites": [["Fe", "4i", 0.2769, 0, 0.3561], ["Ru", "2a", 0, 0, 0], ["Pt", "4i", 0.1001, 0, 0.4554], ["Pt", "4i", 0.1814, 0, 0.9155], ["Pt", "4i", 0.3582, 0, 0.8042], ["Pt", "4i", 0.4541, 0, 0.2709]], "relaxed_in": "r²SCAN", "starting_structure": "a calculated one from the Alexandria database"}, "values": {"sites": {"Ru": {"isomer_shift_mm_per_s": -0.44, "quadrupole_coupling_mm_per_s": 0.18, "Vzz_1e21_V_per_m2": 2.29, "asymmetry": 0.16, "Vzz_axis": "at 53° to its shortest bond (to Pt)", "contact_hyperfine_field_T": null}}}, "ground_state": {"method": "r²SCAN", "program": "dft", "energy_above_hull_meV_per_atom": 68, "magnetic_order": "ferromagnetic"}, "notes_on_the_results": {"notes": ["At Ru the calculation gives a contact hyperfine field of −45.6 T, counted as positive along the crystal's net spin moment.", "By Löwdin's projections, Ru's d orbitals hold 7.14 electrons, and dxy + dx²−y² − (dxz + dyz)/2 − dz² is +0.10, with z along the axis of Vzz. These counts move charge from anions to cations, so they compare only between sites with like neighbours, and to about 0.03 electron. A positive imbalance makes Vzz more positive, but uneven p orbitals, which aren't counted, often outweigh it."]}, "run_times": {"this_property": ["r²SCAN single point with electric field gradients, 2 runs (11 atoms, spin-polarised): 90 s (600 k-points) and 4.7 min (1,280 k-points) on 16 vCPUs (Intel Xeon).", "r²SCAN single point (11 atoms, 640 k-points, spin-polarised): 1.9 min on 16 vCPUs (Intel Xeon).", "Together these used 2.1 vCPU-hours."]}}